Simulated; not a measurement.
{"formula": "MnFeS2", "space_group": "P-4m2", "property": "lattice thermal conductivity", "of": {"temperature_K": 600}, "method": {"name": "the phonons' Boltzmann equation with three-phonon, four-phonon and isotope scattering but none by spins, and wave-like tunnelling between branches, on forces from r²SCAN+rVV10", "program": "The DFT code, phono3py 4.13 and FourPhonon 1.3, with our own scripts for the force constants", "known_error": "In our test of r²SCAN+rVV10 near 300 K on 14 crystals of layers or chains, and none of molecules, it was typically a factor of 1.4 from the measured value, and mostly too high. None of those was a metal or a magnet, or held hydrogen."}, "notes": ["The crystal is taken as perfectly ordered, and any mixing of its elements on one kind of site, as in a solid solution, would usually lower the conductivity, and greatly if their masses differ widely.", "The conductivity is a mean over directions, for the perfect lattice as it is at 0 K, whether or not that survives to this temperature.", "The force constants were fitted to the forces in 128 randomly displaced supercells, without the long-range forces of Born charges, for which the crystal's gap in r²SCAN+rVV10 is too narrow.", "Across weak bonds the value is the least sure: in three layered crystals, other random supercells moved it by 11 to 24%, and the ratio of the best direction to the worst by up to 37%.", "The forces are those of the ferrimagnetic state that was calculated, at 0 K. Heat that the spins carry is left out, and so is their scattering of phonons. That scattering would lower the lattice's part, above all where the spins are disordered. In our test at 300 K, MnF₂, MnO and MnTe, and NiO and Fe₂O₃ with a U, came out at 0.7 to 1.4 times their measured conductivities, but Cr₂O₃ at 3.4 times.", "The strongest bonds set the cubic forces' share, which says little of a loosely held atom.", "The carriers' medians are weighted by the heat that each mode carries, and that of the free path needn't be the product of the other two. These medians follow whichever modes still carry the heat, so more scattering can raise them.", "The carriers' speed along a direction is only its part that way, and the figures that name no direction are of the mean.", "Branches are counted from the lowest at each wavevector.", "The phonons' mesh has 3,757 wavevectors, and a listed mode's share of the heat is that of all its equivalent wavevectors together. The modes nearest Γ also stand for the longer waves that the mesh misses, so their shares, and those of the lowest frequencies, depend on the mesh. The four-phonon rates are sampled at random, so the lifetime and share of a mode that is scattered mostly that way can be far off.", "Tunnelling between branches is in the conductivity, and is left out of the shares of the heat and of the medians.", "The heat capacity and the diffusivity too are the vibrations' alone.", "Wavevectors q are in the reciprocal axes of the conventional cell.", "The remaining notes are on the crystal's structure and ground state.", "r²SCAN's large moments can open a gap in a chalcogenide or pnictide of Fe, Co or Ni that is really a metal, as FeSe is, though a real gap may also be over twice as wide.", "r²SCAN+rVV10 can choose the wrong magnetic order, or give one to a crystal that really has none."], "caution": "The crystal's structure or ground state is in some doubt; see the notes after the results.", "structure": {"cell": {"a": 3.99, "c": 4.768}, "sites": [["Mn", "1a", 0, 0, 0], ["Fe", "1b", 0.5, 0.5, 0], ["S", "2g", 0, 0.5, 0.2588]], "relaxed_in": "r²SCAN+rVV10", "starting_structure": "a calculated one from the Alexandria database"}, "values": {"conductivity_W_per_m_K": 4.4, "conductivity_by_axis_W_per_m_K": {"a": 6.0, "b": 6.0, "c": 1.1}, "isotopically_pure_conductivity_W_per_m_K": 4.4, "conductivity_in_100_nm_grains_W_per_m_K": 3.3, "conductivity_by_axis_within_one_100_nm_grain_W_per_m_K": {"a": 4.5, "b": 4.5, "c": 0.79}, "frequency_below_which_heat_is_carried_in_100_nm_grains_cm-1": {"50%": 66, "90%": 152}, "percent_of_heat_by_the_lowest_three_branches_in_100_nm_grains": 89, "lattice_thermal_diffusivity_mm2_per_s": 2.1, "isochoric_heat_capacity_MJ_per_m3_K": 2.13, "heat_carriers": {"median_free_path_nm": 20, "median_speed_km_per_s": 2.8, "median_lifetime_ps": 7.8, "percent_of_heat_capacity_that_carries_half_the_heat": 1.9}, "heat_carriers_along_the_best_direction": {"median_speed_km_per_s": 2.3, "median_lifetime_ps": 7.1, "percent_of_heat_capacity_that_carries_half_the_heat": 1.3}, "heat_carriers_along_the_worst_direction": {"median_speed_km_per_s": 1.2, "median_lifetime_ps": 11, "percent_of_heat_capacity_that_carries_half_the_heat": 0.45}, "frequency_below_which_heat_is_carried_cm-1": {"50%": 56, "90%": 140}, "percent_of_heat_by_frequency_cm-1": {"0 to 20": 6, "20 to 40": 23, "40 to 60": 25, "60 to 80": 17, "80 to 100": 9, "100 to 120": 5, "120 to 140": 5, "140 to 160": 4, "160 to 180": 3, "over 180": 2}, "percent_of_heat_by_branch": {"1": 17, "2": 29, "3": 46, "4": 4, "5": 2, "6": 1, "7 to 12": 1}, "modes_that_carry_the_most_heat": [{"branch": 3, "at": "q = (1/17, 0, 0)", "equivalent_wavevectors": 4, "frequency_cm-1": 22, "speed_km_per_s": 4.3, "lifetime_ps": 68, "percent_of_heat": 3.3}, {"branch": 2, "at": "q = (1/17, 0, 0)", "equivalent_wavevectors": 4, "frequency_cm-1": 17, "speed_km_per_s": 3.5, "lifetime_ps": 81, "percent_of_heat": 2.5}, {"branch": 3, "at": "q = (2/17, 1/17, 1/13)", "equivalent_wavevectors": 16, "frequency_cm-1": 54, "speed_km_per_s": 4.5, "lifetime_ps": 17, "percent_of_heat": 2.4}, {"branch": 3, "at": "q = (1/17, 1/17, 1/13)", "equivalent_wavevectors": 8, "frequency_cm-1": 38, "speed_km_per_s": 4.5, "lifetime_ps": 26, "percent_of_heat": 2.2}, {"branch": 3, "at": "q = (1/17, 1/17, 0)", "equivalent_wavevectors": 4, "frequency_cm-1": 35, "speed_km_per_s": 5.0, "lifetime_ps": 31, "percent_of_heat": 1.7}, {"branch": 3, "at": "q = (2/17, 1/17, 0)", "equivalent_wavevectors": 8, "frequency_cm-1": 53, "speed_km_per_s": 4.7, "lifetime_ps": 17, "percent_of_heat": 1.4}, {"branch": 3, "at": "q = (1/17, 0, 1/13)", "equivalent_wavevectors": 8, "frequency_cm-1": 28, "speed_km_per_s": 3.9, "lifetime_ps": 19, "percent_of_heat": 1.4}, {"branch": 2, "at": "q = (2/17, 1/17, 1/13)", "equivalent_wavevectors": 16, "frequency_cm-1": 33, "speed_km_per_s": 3.0, "lifetime_ps": 22, "percent_of_heat": 1.4}], "heat_capacity_weighted_anharmonic_linewidth_percent_of_frequency": 3.9, "that_linewidth_without_four_phonon_scattering_percent": 2.3, "cubic_forces_at_classical_thermal_displacements_percent_of_harmonic": 29, "four_phonon_percent_of_heat_carrying_phonons_scattering": 27, "tunnelling_percent_of_conductivity": 3}, "ground_state": {"method": "r²SCAN+rVV10", "program": "dft", "energy_above_hull_meV_per_atom": 111, "magnetic_order": "ferrimagnetic"}, "notes_on_the_results": {"notes": ["The conductivity would be 52% higher without four-phonon scattering, and 7% lower in the relaxation-time approximation.", "Our own correction for the longest sound waves, which phono3py's mesh samples poorly, gives 7% of the conductivity.", "The grains' walls are taken to scatter every phonon. The conductivity in grains includes 0.12 W/(m K) of tunnelling, which was calculated again with the walls' scattering added to the modes' widths. The values by axis within one grain include tunnelling.", "By the fitted force constants, the lowest optical mode at Γ is 151 cm⁻¹, moving the atoms mostly along c, with 52% of its kinetic energy on Fe and 48% on Mn; and the lowest mode of the waves that double the cell, at Z, is 50 cm⁻¹, moving the atoms mostly perpendicular to c, with 34% of its kinetic energy on Fe, 33% on S and 33% on Mn. A mode can be low because its atoms are heavy, so these shares needn't show which atom is held most loosely.", "A separate calculation of its harmonic spectrum, by frozen waves, found no imaginary mode at its own wavevectors.", "The remaining notes are on the crystal's structure and ground state.", "The crystal's relaxation moved far from the starting structure.", "Another structure of this formula, one from Alexandria in space group P4/mmm, lies 26 meV per atom below the crystal."]}, "run_times": {"this_property": ["Drawing of randomly displaced supercells: 1 s on 4 vCPUs (AMD EPYC).", "r²SCAN+rVV10 single point, 132 runs (spin-polarised): from 19 s (16 atoms, 48 k-points) to 2.5 min (32 atoms, 80 k-points) on 16 vCPUs, summing to 1.8 h.", "phono3py and FourPhonon, phonon Boltzmann transport with three-phonon scattering and randomly sampled four-phonon processes, after a fit of force constants to given forces (4 atoms, 3,757 three-phonon q-points): 2.3 min on 16 vCPUs (Intel Xeon).", "Together these used 29 vCPU-hours."]}}